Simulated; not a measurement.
{"formula": "NaBaNpBr6", "space_group": "P-31c", "property": "magnetic ground state among collinear orders", "method": {"name": "r²SCAN+U (U = 1 eV on Np)", "program": "dft", "known_error": "Our tests don't give its error for the magnetic order of a compound of Np or Pu, and it can choose the wrong order, or give one to a crystal that really has none."}, "notes": ["The moments are spins alone, and a site's is that within a sphere whose radius is about 0.4 of its atom's shortest bond.", "The values with spin–orbit coupling rest on a further run, with no atom moved and the spins started along c. All the others leave it out. A small change in an actinide's spin doesn't show that the coupling matters little.", "The moments on neptunium are the spins alone, without the orbital moment, which opposes the spin and is usually as large or larger. The real moments on neptunium, and their order, may be quite different, or they may vanish."], "caution": "Some of these results are doubtful; see the notes after them.", "values": {"magnetic_order": "ferromagnetic", "kind_of_order_is_decided_in_this_method": false, "net_moment_μB_per_formula_unit": 4.0, "magnetisation_T": 0.14, "site_moments_μB": {"Np": 3.78}, "with_spin_orbit": {"sizes_of_spin_moments_μB": {"Np": 3.65}, "net_spin_moment_μB_per_formula_unit": 3.88}, "without_it_on_the_same_k_points": {"sizes_of_spin_moments_μB": {"Np": 3.78}, "net_spin_moment_μB_per_formula_unit": 4.0}}, "structure": {"cell": {"a": 7.474, "c": 14.063}, "sites": [["Na", "2c", "1/3", "2/3", 0.25], ["Ba", "2b", 0, 0, 0], ["Np", "2d", "2/3", "1/3", 0.25], ["Br", "12i", 0.0053, 0.3604, 0.6302]], "relaxed_in": "r²SCAN+U (U = 1 eV on Np)", "starting_structure": "a calculated one from the Alexandria database"}, "ground_state": {"method": "r²SCAN+U", "program": "dft", "energy_above_hull_meV_per_atom": 44}, "notes_on_the_results": {"notes": ["The magnetic order is undecided, since the lowest states are too close to rank with confidence. One of them has opposed spins and no net moment, and the values are for another. The spins lie 7.5 Å or more apart and hardly couple, so they would be paramagnetic at all but the lowest temperatures.", "This is the lowest state found from six collinear starts. The gap depends on the order: in r²SCAN+U and on the same k-points, another state, with opposed spins and no net moment, has a gap that is 0.06 eV wider.", "The electrons with a U may settle in several states, and this is the lowest that a search found in this cell. A run that starts from free atoms' orbitals, with high parallel spins, ends instead in another insulating state. That lies 6 meV per atom above the lowest state that a search of the orbitals finds, with both on a starting guess that a learned potential had relaxed and DFT hadn't."]}}